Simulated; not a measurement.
{"formula": "SrAg2P2", "space_group": "I4/mmm", "property": "orbital make-up of the electronic states", "method": {"name": "r²SCAN, with Löwdin's projections of the states", "program": "our DFT code", "known_error": "In our tests on 61 crystals, our DFT code and VASP agreed within 0.05 eV on a centre and 1 point on a share nine times in ten, but another choice of orbitals often changes a share by 10 to 60% of itself, and typically moves a centre by 0.1 eV, or by 0.3 for an early metal's d and 0.7 for a metal's p."}, "notes": ["Our DFT code projects the states on free atoms' orbitals, made orthogonal by Löwdin's method, and our own script averages over energy, so counts and shares are approximate.", "A shell's centre is the mean energy of the middle 80% of its filled states, over all its element's atoms, and its marks are the means around their 10% and 90% points. Its count includes its share of the bonds, so a formally empty shell has one too.", "Energies are from the Fermi level, and states are counted down to −12 eV, or −17 for P 3p. A shell may have gaps between its marks, so its centre is a mean and needn't be a level. Weight in a distant band can pull a mark far out, and the centre too.", "Densities of states are of both spins, and are converged to about 5%, except beside narrow peaks and in dips. Those at the Fermi level are averaged over about 0.1 eV, so beside a steep edge they take in its tail.", "The rest of the states lies in shells that aren't named, such as most elements' outer s, or in no orbital, as between the atoms. Most metals' empty p shells aren't projected on, so their neighbours' counts and shares take in part of that weight.", "The empty d shell of Sr is projected on for the shares, and not for the counts.", "The d shell of Sr is wide enough to take in part of the neighbours' states, so its weight at the Fermi level can be too high."], "values": {"filled_shells": {"Ag 4d": {"electrons_per_atom": 9.8, "centre_eV": -5.62, "lower_mark_eV": -6.6, "upper_mark_eV": -4.0}, "P 3p": {"electrons_per_atom": 4.2, "centre_eV": -4.13, "lower_mark_eV": -7.3, "upper_mark_eV": -1.3}}, "states_at_the_fermi_level_per_eV_per_atom": 0.3, "mean_states_per_eV_per_atom_in_ranges_from_the_fermi_level": {"−1.5 to 0 eV": 0.19, "−0.3 to 0 eV": 0.15, "0 to 0.3 eV": 0.43, "0 to 1.5 eV": 0.31}, "shares_at_the_fermi_level_percent": {"P 3p": 39, "Sr 4d": 23, "Ag 4d": 6, "the rest": 32}, "states_at_the_fermi_level_per_eV_per_atom_of_its_element": {"Sr 4d": 0.35, "Ag 4d": 0.048, "P 3p": 0.29}}, "structure": {"cell": {"a": 4.326, "c": 10.758}, "sites": [["Sr", "2a", 0, 0, 0], ["Ag", "4d", 0, 0.5, 0.25], ["P", "4e", 0, 0, 0.3938]], "relaxed_in": "r²SCAN", "starting_structure": "a calculated one from the Alexandria database"}, "ground_state": {"method": "r²SCAN", "program": "our DFT code", "energy_above_hull_meV_per_atom": 71, "magnetic_order": "none"}, "notes_on_the_results": {"notes": ["Within 1.5 eV of the Fermi level the density of states, per eV and atom and averaged over about 0.1 eV, is highest (0.44) at +0.30 eV. It stays above half of that from −0.08 to +1.03 eV. Within 1.5 eV of the Fermi level it is lowest (0.12) at −0.20 eV."]}, "run_times": {"this_property": ["Our DFT code, r²SCAN single point with density of states, 2 runs (5 atoms, 9×9×9 k-mesh, 16×16×16 k-mesh for the density of states): 33 to 42 s each on 4 vCPUs.", "Of these, the runs added for the analysis of the shells (methods run: r²SCAN) used 2.8 vCPU-minutes.", "Of these, the runs added for the analysis of the Fermi level (methods run: r²SCAN) used 2.2 vCPU-minutes.", "A calculation may also rest on runs that weren't added for it."]}}